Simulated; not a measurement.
{"formula": "ZrVF6", "space_group": "Fm-3m", "property": "surface energy and band edges", "of": {"face": "(1 0 0)", "termination": "half a plane of F, with ZrVF4 at 2.01 Å, 2 F at 4.05 Å and ZrVF4 at 6.10 Å beneath it as cut"}, "method": {"name": "r²SCAN+U (U = 1 eV on V) on a slab, with HSE06 for the band edges that are marked so", "program": "dft", "known_error": "Magnets with a gap are untested, and on ten faces of other crystals ionisation energies were on average 0.8 eV too low in r²SCAN and 0.4 eV off in HSE06, and up to 1.7 and 1.1 too low. No slab in those tests had a U."}, "notes": ["The slab was started in the crystal's magnetic order, and no other was tried at the face.", "The moments are sizes, for each element's outermost atoms, however deep those lie. Each is within a sphere whose radius is about 0.4 of its atom's shortest bond, so a change in that bond at the face changes the value by that alone.", "The cut leaves half of one plane on each side, and a face that ends in a whole plane can have very different values.", "The cut breaks 6.0 V–F (2.07 Å) bonds per nm², for the two new faces together.", "With a U, the d or f electrons at a face may have several states, and no other was sought.", "The slab is bare and stoichiometric. A learned potential (PET-OMat) chose its cut and starting positions, from which r²SCAN+U relaxed it, with its middle held. A reconstruction may have been missed.", "The remaining notes are on the crystal's structure and ground state.", "In our tests on five chlorides and bromides, the gap in r²SCAN with a U was up to 1.5 eV too narrow. We have tested no fluoride, whose gap may be several eV too narrow.", "r²SCAN+U can choose the wrong magnetic order, or give one to a crystal that really has none."], "values": {"surface_energy_J_per_m2": 0.46, "ionisation_energy_eV": 5.25, "electron_affinity_eV": 2.88, "ionisation_energy_hse06_eV": 5.87, "electron_affinity_hse06_eV": 2.54, "gap_at_face_eV": 2.37, "tensile_surface_stress_averaged_over_directions_N_per_m": 0.2, "outer_atoms_move_out_from_slab_middle_A": {"F": -0.02}, "moment_within_spheres_of_topmost_atoms_μB": {"V": 2.22}, "their_moment_within_spheres_in_the_crystal_μB": {"V": 2.26}}, "structure": {"cell": {"a": 8.162}, "sites": [["Zr", "4a", 0, 0, 0], ["V", "4b", 0.5, 0.5, 0.5], ["F", "24e", 0.2467, 0, 0]], "relaxed_in": "r²SCAN+U (U = 1 eV on V)", "starting_structure": "a measured one from the Crystallography Open Database", "slab": {"atoms": 48, "thickness_A": 24.5, "surface_cell": {"a": 5.77, "b": 5.77, "gamma": 90.0}}}, "ground_state": {"method": "r²SCAN+U", "program": "dft", "energy_above_hull_meV_per_atom": 2, "magnetic_order": "antiferromagnetic"}, "run_times": {"this_property": ["The learned potential PET-OMat, first guess at the structure, which DFT may not use (16 atoms): 8 s on 4 vCPUs (Intel Xeon).", "The learned potential PET-OMat, screening and relaxations of candidate slabs, 3 runs (at most 96 atoms): from 96 s (1 face) to 6.1 min (8 faces) on 16 vCPUs (AMD EPYC), summing to 13 min.", "r²SCAN+U relaxation in a fixed cell, 6 runs (spin-polarised, cell with vacuum): from 19 s (32 atoms, 9 k-points, 4 steps) to 5.1 min (80 atoms, 6 k-points, 12 steps) on 16 vCPUs (AMD EPYC), summing to 12 min.", "r²SCAN+U single point, 6 runs (spin-polarised, cell with vacuum): from 25 s (32 atoms, 16 k-points) to 2.8 min (80 atoms, 12 k-points) on 16 vCPUs (AMD EPYC), summing to 7.3 min.", "r²SCAN+U single point, 4 runs (spin-polarised): from 11 s (16 atoms, 48 k-points) to 34 s (32 atoms, 9 k-points, cell with vacuum) on 4 vCPUs (AMD EPYC), summing to 83 s.", "r²SCAN+U single point with band energies, 2 runs (spin-polarised, cell with vacuum): 66 s (48 atoms, 16 k-points, bands at 17 k-points) and 3.7 min (80 atoms, 12 k-points, bands at 18 k-points) on 16 vCPUs (AMD EPYC).", "r²SCAN+U single point with band energies (16 atoms, 32 k-points, bands at 1 k-point, spin-polarised): 10 s on 4 vCPUs (AMD EPYC).", "HSE06 single point with band energies (16 atoms, 32 k-points, bands at 1 k-point, spin-polarised): 23 s on 16 vCPUs (AMD EPYC 9R45).", "HSE06 single point (32 atoms, 9 k-points, spin-polarised, cell with vacuum): 29 min on 16 vCPUs (AMD EPYC).", "Together these used 18 vCPU-hours.", "These runs were for 4 cuts of its faces together."]}}